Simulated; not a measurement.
{"material": "Fm-3m HfN(100) on Pm-3m NdHg(110)", "family": "joints between two conductors", "design": {"substrate": "NdHg", "film": "HfN", "fit": 1}, "method": "One abrupt interface between two stoichiometric slabs in vacuum, at 0 K, with the film strained to the substrate. Indices are on the axes of each space group's standard setting. Each crystal was relaxed beforehand in r²SCAN+rVV10 in VASP. The learned potential PET-MAD ranked its faces and endings, and with D3 chose the arrangement, and but for magnetic metals and some other magnets set the film's thinning and inner displacements and each slab's far face, which DFT holds as they are. r²SCAN+rVV10 in our DFT code (PAW, 480 eV, dipole correction) relaxed up to 6 Å on each side of the interface, and the same atoms of each slab alone, for up to three pairs of endings. The values are those of the pair with the highest work of separation less the cost of its two cuts, which is the potential's less what the bare slabs gain in DFT.", "check_against_measurements": {"summary": "The works were compared with published values for 30 pairs. The 6 pairs of solid elements, whose values rest on estimated surface energies, were 0.27 J/m² off (root mean square), but the 24 of a metal on a carbide, nitride or boride, mostly measured as liquid drops and then raised by 28% (the median by which the solid metals' calculated surface energies exceed their liquids' measured surface tensions), were 1.3 J/m² too high on average, and their differences hardly beat predicting none (1.15 against 1.26 J/m²). The work functions of 41 faces, nearly all of elements, were 0.31 eV off, and 0.11 eV too low on average. Works between other compounds, and the distance, are unchecked. About a fifth of the library was added after this comparison: most of its magnets, ordered alloys and semimetals, every crystal of over 24 atoms, and those with Pr, Nd or a noble gas.", "properties": {"work of separation": {"bar": "missed, with an error in a change of 1.18 J/m², against a bar of 0.45 and 1.44 for predicting no change", "least_change_taken_as_resolved": "1.45 J/m²"}, "contact potential": {"bar": "missed, with an error in a change of 0.41 eV, against a bar of 0.30 and 0.82 for predicting no change", "least_change_taken_as_resolved": "0.45 eV"}}}, "warnings": ["The 4f electrons of Nd are held in the core, as for a trivalent atom, by pslibrary's PAW files with an added f projector that was set by agreement with VASP.", "Nothing tests how far the two crystals would react in time, or whether this interface could be grown. Other faces, endings or oxygen contents can give very different values."], "substrate": {"formula": "NdHg", "space_group": "Pm-3m", "lattice_lengths_A": [3.8, 3.8, 3.8], "face": "(110)", "cells_in_the_ending": 1, "outer_planes_before_relaxing": "NdHg, NdHg at 2.7 Å", "on_the_relaxed_bare_face": "each element's outermost atom lies at a depth of 0.0 Å for Nd and 0.1 Å for Hg", "bare_work_function_eV": 3.45}, "film": {"formula": "HfN", "space_group": "Fm-3m", "lattice_lengths_A": [4.514, 4.514, 4.514], "face": "(100)", "cells_in_the_ending": 1, "outer_planes_before_relaxing": "HfN, HfN at 2.3 Å", "on_the_relaxed_bare_face": "each element's outermost atom lies at a depth of 0.0 Å for N and 0.2 Å for Hf", "note": "The lattice lengths are the unstrained crystal's, and the bare levels the strained film's.", "bare_work_function_eV": 2.18}, "fit": "6 cells of HfN(100) on 3 of NdHg(110), with [011] along [1-11], in 61.3 Å² and 102 atoms; the film is strained by +3.1% and −2.8% in the plane and +0.1% along its normal", "values": {"work_of_separation_J_per_m2": 1.92, "shortest_distance_across_A": 2.75, "contact_potential_eV": -1.26}, "standard_errors": {}, "definitions": {"work_of_separation_J_per_m2": "The energy to part the interface into two relaxed slabs, with the film still strained.", "shortest_distance_across_A": "The shortest distance between an atom of the substrate and one of the film.", "contact_potential_eV": "The film's work function less the substrate's, on the bare faces that join."}, "search": ["the learned potential PET-MAD, with D3's dispersion, relaxed 32 placings, and has a work of separation of 1.78 J/m² for this one", "NdHg ends, before relaxing and in one cell of its face, in NdHg, NdHg at 2.7 Å", "HfN ends, before relaxing and in one cell of its face, in HfN, HfN at 2.3 Å", "the potential has no spin, and was given La in place of Nd"], "other_endings": [], "bonding": "shortest distance across 2.75 Å (N–Nd, the film's atom first); contacts within 1.17 times their covalent radii and 0.7 Å of both atoms' shortest: N–Nd 4.9 per nm² at 2.75–2.81 Å, Hf–Hg 13.1 per nm² at 3.16–3.42 Å, Hf–Nd 6.5 per nm² at 3.38–3.41 Å", "structure": {"cell_A": [[3.8, 5.374, 0.0], [-7.6, 5.374, 0.0], [0.0, 0.0, 40.32]], "symbols": "Nd Hg Nd Hg Nd Hg Nd Hg Nd Hg Nd Hg Nd Hg Nd Hg Nd Hg Nd Hg Nd Hg Nd Hg Nd Hg Nd Hg Nd Hg Hf N Hf N Hf N Hf N Hf N Hf N Hf N Hf N Hf N Hf N Hf N Hf N Hf N Hf N Hf N Hf N Hf N Hf N Hf N Hf N Hf N Hf N Hf N Hf N Hf N Hf N Hf N Hf N Hf N Hf N Hf N Hf N Hf N Hf N Hf N Hf N", "substrate_atoms": 30, "positions_from_the_learned_potential_A": [[-3.8, 5.36, 7.46], [-1.9, 8.04, 7.7], [-3.8, 8.06, 10.44], [-1.89, 5.37, 10.15], [-3.8, 5.37, 13.16], [-1.9, 8.06, 13.16], [-3.85, 7.96, 16.07], [-2.01, 5.27, 15.87], [-4.28, 4.77, 18.67], [-2.34, 7.58, 18.89], [-3.8, 10.73, 7.46], [-5.7, 8.04, 7.7], [0.0, 2.68, 10.44], [-5.69, 5.37, 10.15], [0.0, 0.0, 13.16], [1.9, 2.69, 13.16], [0.03, 2.77, 16.05], [-5.74, 5.28, 15.77], [-7.15, 5.86, 18.67], [-5.3, 8.44, 18.89], [-0.0, 5.36, 7.46], [-1.9, 2.67, 7.7], [0.0, 8.06, 10.44], [1.91, 5.37, 10.15], [0.0, 5.37, 13.16], [-1.9, 2.69, 13.16], [-0.06, 7.91, 16.06], [2.02, 5.39, 15.88], [-0.01, 5.33, 18.64], [-1.91, 2.64, 18.98], [-6.98, 6.22, 32.67], [2.2, 5.78, 32.86], [2.2, 5.78, 30.51], [-6.98, 6.22, 30.53], [-6.98, 6.22, 28.26], [2.2, 5.78, 28.26], [2.2, 5.77, 26.01], [-6.98, 6.22, 26.02], [-6.99, 6.22, 23.75], [2.2, 5.77, 23.69], [2.19, 5.76, 21.45], [-7.01, 6.21, 21.48], [-4.45, 4.43, 32.67], [-2.86, 9.36, 32.86], [-2.86, 9.36, 30.51], [-4.45, 4.43, 30.53], [-4.45, 4.43, 28.26], [-2.86, 9.36, 28.26], [-2.86, 9.36, 26.01], [-4.45, 4.43, 26.02], [-4.44, 4.43, 23.75], [-2.86, 9.36, 23.7], [-2.86, 9.33, 21.47], [-4.42, 4.43, 21.48], [-1.91, 2.64, 32.67], [-0.33, 7.57, 32.86], [-0.33, 7.57, 30.51], [-1.91, 2.64, 30.53], [-1.91, 2.64, 28.26], [-0.33, 7.57, 28.26], [-0.33, 7.56, 26.01], [-1.91, 2.64, 26.05], [-1.92, 2.64, 23.81], [-0.33, 7.56, 23.68], [-0.31, 7.59, 21.42], [-1.91, 2.63, 21.67], [-5.08, 8.91, 32.67], [0.3, 3.09, 32.86], [0.3, 3.09, 30.51], [-5.08, 8.91, 30.53], [-5.08, 8.91, 28.26], [0.3, 3.09, 28.26], [0.3, 3.09, 26.01], [-5.08, 8.91, 26.05], [-5.09, 8.9, 23.81], [0.3, 3.08, 23.68], [0.28, 3.06, 21.42], [-5.07, 8.89, 21.63], [-2.55, 7.12, 32.67], [-4.76, 6.67, 32.86], [-4.76, 6.67, 30.51], [-2.55, 7.12, 30.53], [-2.55, 7.12, 28.26], [-4.76, 6.67, 28.26], [-4.77, 6.66, 26.01], [-2.55, 7.12, 26.05], [-2.54, 7.12, 23.81], [-4.77, 6.66, 23.69], [-4.77, 6.68, 21.46], [-2.56, 7.12, 21.63], [-0.01, 5.33, 32.67], [-2.23, 4.88, 32.86], [-2.23, 4.88, 30.51], [-0.01, 5.33, 30.53], [-0.01, 5.33, 28.26], [-2.23, 4.88, 28.26], [-2.23, 4.88, 26.01], [-0.02, 5.32, 26.01], [-0.02, 5.32, 23.74], [-2.23, 4.88, 23.69], [-2.22, 4.89, 21.45], [-0.01, 5.32, 21.43]], "relaxed_positions_A": [[-3.8, 5.36, 7.46], [-1.9, 8.04, 7.7], [-3.8, 8.06, 10.44], [-1.89, 5.37, 10.15], [-3.8, 5.37, 13.16], [-1.9, 8.06, 13.16], [-3.81, 8.04, 15.96], [-2.03, 5.3, 15.82], [-4.16, 4.8, 18.54], [-2.29, 7.66, 18.69], [-3.8, 10.73, 7.46], [-5.7, 8.04, 7.7], [0.0, 2.68, 10.44], [-5.69, 5.37, 10.15], [0.0, 0.0, 13.16], [1.9, 2.69, 13.16], [0.01, 2.78, 15.87], [-5.7, 5.34, 15.71], [-7.27, 5.86, 18.53], [-5.33, 8.38, 18.69], [-0.0, 5.36, 7.46], [-1.9, 2.67, 7.7], [0.0, 8.06, 10.44], [1.91, 5.37, 10.15], [0.0, 5.37, 13.16], [-1.9, 2.69, 13.16], [-0.02, 7.92, 15.87], [2.01, 5.39, 15.82], [-0.01, 5.33, 18.53], [-1.91, 2.65, 18.74], [-6.98, 6.22, 32.52], [2.2, 5.77, 32.72], [2.2, 5.77, 30.36], [-6.98, 6.22, 30.39], [-6.98, 6.22, 28.12], [2.2, 5.77, 28.12], [2.2, 5.77, 25.84], [-6.98, 6.22, 25.88], [-6.99, 6.22, 23.58], [2.2, 5.77, 23.53], [2.18, 5.76, 21.29], [-7.01, 6.21, 21.31], [-4.45, 4.43, 32.52], [-2.86, 9.35, 32.72], [-2.86, 9.35, 30.36], [-4.45, 4.43, 30.39], [-4.45, 4.43, 28.12], [-2.87, 9.36, 28.12], [-2.87, 9.35, 25.84], [-4.45, 4.43, 25.88], [-4.44, 4.43, 23.58], [-2.86, 9.37, 23.53], [-2.87, 9.34, 21.3], [-4.42, 4.44, 21.31], [-1.91, 2.64, 32.52], [-0.33, 7.56, 32.72], [-0.33, 7.56, 30.36], [-1.91, 2.64, 30.39], [-1.92, 2.64, 28.12], [-0.33, 7.56, 28.12], [-0.33, 7.56, 25.85], [-1.92, 2.64, 25.9], [-1.92, 2.64, 23.64], [-0.33, 7.57, 23.53], [-0.32, 7.6, 21.27], [-1.91, 2.64, 21.52], [-5.08, 8.91, 32.52], [0.3, 3.08, 32.72], [0.3, 3.08, 30.36], [-5.08, 8.91, 30.39], [-5.08, 8.91, 28.12], [0.3, 3.09, 28.12], [0.3, 3.09, 25.85], [-5.09, 8.91, 25.9], [-5.08, 8.9, 23.64], [0.3, 3.08, 23.53], [0.29, 3.05, 21.27], [-5.08, 8.89, 21.48], [-2.55, 7.12, 32.52], [-4.76, 6.67, 32.72], [-4.76, 6.67, 30.36], [-2.55, 7.12, 30.39], [-2.55, 7.12, 28.12], [-4.77, 6.67, 28.12], [-4.76, 6.67, 25.84], [-2.54, 7.12, 25.9], [-2.55, 7.12, 23.64], [-4.77, 6.66, 23.53], [-4.76, 6.69, 21.3], [-2.55, 7.14, 21.48], [-0.01, 5.32, 32.52], [-2.23, 4.88, 32.72], [-2.23, 4.88, 30.36], [-0.01, 5.32, 30.39], [-0.02, 5.32, 28.12], [-2.23, 4.88, 28.12], [-2.23, 4.88, 25.84], [-0.02, 5.32, 25.88], [-0.01, 5.33, 23.58], [-2.23, 4.88, 23.53], [-2.21, 4.89, 21.29], [-0.01, 5.33, 21.27]], "largest_force_eV_per_A": 0.024}, "run_times": ["structure search with the learned potential PET-MAD and D3 (102 atoms): 133 s on 16 vCPUs (AMD EPYC).", "r²SCAN+rVV10 relaxation of a slab in our DFT code, 3 runs (30 to 102 atoms): 51 to 716 s each on 16 vCPUs (AMD EPYC, Intel Xeon).", "r²SCAN+rVV10 single point of a slab in our DFT code, 3 runs (30 to 102 atoms): 21 to 690 s each on 16 vCPUs (AMD EPYC, Intel Xeon)."]}